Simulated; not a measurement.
{"formula": "Fe3Ni", "space_group": "P4/mmm", "property": "magnetic ground state among collinear orders", "method": {"name": "r²SCAN", "program": "dft", "known_error": "On metals of V to Ni other than oxides and halides in our tests, it told rightly whether a magnet has a net moment or is an antiferromagnet in 82 of 96, made strong magnets' net moments 14% too large on average, and gave moments to 13 of 22 that have no magnetic order. Its competing phases and elements may have used any of our builds. Put on one zero, their energies agreed within 0.13 meV per atom in nine of ten, but about one magnetic run in fifty ended in another state."}, "notes": ["The moments are spins alone, and a site's is that within a sphere whose radius is about 0.4 of its atom's shortest bond.", "A label such as Fe1 counts that element's sites, in the structure's order.", "Moments that are too large can reverse the polarisation's sign, as they do in iron.", "r²SCAN puts the magnetic metals Cr, Fe and Co too low in energy beside many of their compounds, so one that has been made can seem unstable, most of all where that element is among its competing phases.", "In our tests r²SCAN made most magnetic metals' net moments too large, a few by over half. A weak moment can be several times too large, and even a large one may not be real."], "caution": "Some of these results are doubtful; see the notes after them.", "structure": {"cell": {"a": 2.498, "c": 7.431}, "sites": [["Fe", "1a", 0, 0, 0], ["Fe", "2h", 0.5, 0.5, 0.2623], ["Ni", "1b", 0, 0, 0.5]], "relaxed_in": "r²SCAN", "starting_structure": "a calculated one from the Alexandria database"}, "values": {"magnetic_order": "ferromagnetic", "kind_of_order_is_decided_in_this_method": true, "net_moment_μB_per_formula_unit": 9.03, "magnetisation_T": 2.27, "site_moments_μB": {"Fe1": 2.89, "Fe2": 2.9, "Ni": 0.77}, "spin_polarisation_at_fermi_level_percent": -57, "list_of_orders": [{"order": "parallel spins", "energy_meV_per_magnetic_atom": 0}, {"order": "spins opposed in none of the Fe1–Fe1 pairs at 2.49 Å, none of the Fe1–Fe2 pairs at 2.63 Å and all of the Fe2–Fe2 pairs at 3.55 Å", "energy_meV_per_magnetic_atom": 69}, {"order": "spins opposed in none of the Fe1–Fe1 pairs at 2.49 Å, half of the Fe1–Fe2 pairs at 2.63 Å and all of the Fe2–Fe2 pairs at 3.55 Å", "energy_meV_per_magnetic_atom": 125}, {"order": "spins opposed in all of the Fe1–Fe1 pairs at 2.49 Å, half of the Fe1–Fe2 pairs at 2.63 Å and all of the Fe2–Fe2 pairs at 3.55 Å", "energy_meV_per_magnetic_atom": 310}]}, "ground_state": {"method": "r²SCAN", "program": "dft", "energy_above_hull_meV_per_atom": 42}, "notes_on_the_results": {"notes": ["By their coarse meshes of k-points, the list's energies can be several meV off.", "The polarisation is averaged over about 0.1 eV, and is negative since it favours the minority spin.", "Another structure of this formula, one built by analogy with a form of Fe₃Co, in space group P4/mmm too but with its atoms arranged differently, lies 18 meV per atom below the crystal.", "This is the lowest state found from 16 collinear starts. The list's distances and energies, per Fe or Ni atom, are from rougher runs with fewer k-points, on the structure relaxed from parallel spins. With the two compared states relaxed and with the full k-points, the best other state lies 69 meV per Fe or Ni atom higher. The list leaves out further states, from +139 up."]}}